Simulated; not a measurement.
{"formula": "RbTaCl6", "space_group": "R-3m", "property": "orbital make-up of the electronic states", "method": {"name": "r²SCAN+rVV10, with Löwdin's projections of the states", "program": "our DFT code", "known_error": "In our tests on 61 crystals, our DFT code and VASP agreed within 0.05 eV on a centre and 1 point on a share nine times in ten, but another choice of orbitals often changes a share by 10 to 60% of itself, and typically moves a centre by 0.1 eV, or by 0.3 for an early metal's d and 0.7 for a metal's p."}, "notes": ["Our DFT code projects the states on free atoms' orbitals, made orthogonal by Löwdin's method, and our own script averages over energy, so counts and shares are approximate.", "A shell's centre is the mean energy of the middle 80% of its filled states, over all its element's atoms, and its marks are the means around their 10% and 90% points. Its count includes its share of the bonds, so a formally empty shell has one too.", "Energies are from the valence-band top, and states are counted down to −17 eV. A shell may have gaps between its marks, so its centre is a mean and needn't be a level. Weight in a distant band can pull a mark far out, and the centre too.", "The shares of the highest filled and the lowest empty state are means over any states that are degenerate with them. Those within 0.3 eV can differ, since a flatter band nearby can outweigh that state.", "The rest of the states lies in shells that aren't named, such as most elements' outer s, or in no orbital, as between the atoms. Most metals' empty p shells aren't projected on, so their neighbours' counts and shares take in part of that weight.", "These states are calculated without spin–orbit coupling, which would split Rb 4p and Ta 5d.", "The remaining notes are on the crystal's structure and ground state.", "The gap of a halide in r²SCAN+rVV10 is typically 25 to 35% too narrow, by our tests."], "values": {"filled_shells": {"Rb 4p": {"electrons_per_atom": 6.0, "centre_eV": -8.97, "lower_mark_eV": -9.0, "upper_mark_eV": -8.9}, "Ta 5d": {"electrons_per_atom": 3.2, "centre_eV": null, "lower_mark_eV": null, "upper_mark_eV": -2.6}, "Cl 3p": {"electrons_per_atom": 5.4, "centre_eV": -1.89, "lower_mark_eV": -3.7, "upper_mark_eV": -0.6}}, "shares_within_0.3_eV_of_the_valence_band_top_percent": {"Cl 3p": 100}, "shares_within_0.3_eV_of_the_conduction_band_bottom_percent": {"Ta 5d": 69, "Cl 3p": 26, "the rest": 5}, "shares_of_the_highest_filled_state_percent": {"Cl 3p": 100}, "shares_of_the_lowest_empty_state_percent": {"Ta 5d": 70, "Cl 3p": 24, "the rest": 7}}, "structure": {"cell": {"a": 9.464, "c": 8.601}, "sites": [["Rb", "3a", 0, 0, 0], ["Ta", "3b", 0, 0, 0.5], ["Cl", "18h", 0.1169, 0.8831, 0.6591]], "relaxed_in": "r²SCAN+rVV10", "starting_structure": "a calculated one from the Open Quantum Materials Database"}, "ground_state": {"method": "r²SCAN+rVV10", "program": "our DFT code", "energy_above_hull_meV_per_atom": 18, "magnetic_order": "none"}, "notes_on_the_results": {"notes": ["Part of Ta 5d lies far down, among the s bands, which pull its lower mark down to −12.4 eV, and can pull its centre too, which comes out at −4.02 eV, so neither is given as a value.", "The highest energy at which Rb 4p holds most of the states is −8.92 eV, and the next band begins 4.30 eV above that.", "The remaining notes are on the crystal's structure and ground state.", "The crystal lies 18 meV per atom above another structure of this formula, one from the Materials Project in space group C2/c."]}, "run_times": {"this_property": ["Our DFT code, r²SCAN+rVV10 single point with density of states (8 atoms, 5×5×5 k-mesh, 10×10×10 k-mesh for the density of states): 12 s on 16 vCPUs (Intel Xeon)."]}}